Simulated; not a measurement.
{"material": "amorphous LaScO₃ on Si", "family": "amorphous insulators on silicon, germanium and other cubic channels", "design": {"channel": "Si", "host": "La", "guest": "Sc", "share": 0.5, "nitrogen": 0}, "what": "one periodic stack of amorphous LaScO₃ and Si(001), with two interfaces", "formula": "La22Sc22O82Si88", "method": "A stack is periodic, with two abrupt interfaces on Si(001), and has no native oxide, interlayer, hydrogen or fixed charge. The insulator has just enough extra anions to take the electrons of the faces' cut bonds. The insulator was melted and quenched between the faces by the learned potential PET-MAD, with every mass set to 25 u, under restraints that keep the channel whole, its back bonds free of anions, the anions apart and the film unpolarised. Then r²SCAN relaxed it for up to about eight steps at one k-point, with the channel's inner planes held, and lined up the two sides by the potentials at their atoms. The insulator's edges are medians over 6 cells of the glass alone, which PET-MAD quenched and r²SCAN relaxed. They are from PBE0 with 1/ε∞ of exact exchange, in one snapshot of PET-MAD's zero-point and 300 K vibrations. The channel's edges are HSE06's at r²SCAN's lattice, with the valence edge raised as spin–orbit coupling raises r²SCAN's. The code is our DFT code, but for the channel's lattice and spin–orbit shift and the glass's ε∞, which are VASP's.", "check_against_measurements": {"summary": "This method failed its check, against internal photoemission from one group on 12 channels and photoemission from seven groups on silicon. Between channels, a change in the insulator's conduction edge over the channel's valence edge was 0.68 eV off (root mean square), where 0.5 was allowed and predicting no change gives 0.70. A change of insulator was 0.69 eV off for electrons, against 0.64, and 0.87 for holes, against 0.92. Without silica, both were about twice as far off as predicting no change. Against internal photoemission, the conduction edges of insulators other than silica lay 0.5 eV too low on silicon, on average, and 0.5 eV too high on germanium. Barriers for holes were 0.7 eV too high on average, and Al₂O₃'s and HfO₂'s on silicon 0.9 to 2.3 eV too high. Nine of the alloy channels weren't compared, SiGe among them. The channel's gap, which the barrier for electrons subtracts, is unchecked, as are the density, the permittivity and the bonds.", "properties": {}}, "caveats": ["The potential feels no long-range field, and it sets where the ions near the interface end up, and so the interface's dipole. Melting eight pairs again in r²SCAN moved their mean barriers by up to 0.7 eV, and the standard errors leave that out.", "A stack has a gap if r²SCAN gives it over 0.3 eV at its one k-point. The others are averaged in, and the mean is unsound if they are the majority.", "By our own rule, a cell is partly crystallised if its cations' strongest Bragg peak is over half a perfect crystal's. Glassy ones have 0.15 to 0.4 of it, and some lie between.", "The hybrid's gaps of these glasses can miss those of real films by about 2 eV either way. Silica's is 9.9 eV against a measured 8.9 (Afanas'ev and Stesmans, 2000)."], "against_photoemission": "In this design's mean, the insulator's conduction edge over the channel's valence edge is 0.22 eV below one group's measured value, and the barrier for holes is within 0.1 eV of what follows from that group's gap of the insulator.", "this_stack": {"electron_barrier_ev": 1.88, "hole_barrier_ev": 2.458, "r2scan_gap_at_one_k_point_ev": 1.236}, "mean_of_all_stacks": {"electron_barrier_ev": 1.762, "hole_barrier_ev": 2.578, "percent_with_a_gap": 100.0}, "partly_crystallised": false, "strongest_bragg_peak_of_the_cations": 0.268, "mean_atom_of_the_channel_faces": {"bonds_to_insulator_anions": 2.0, "bonds_to_insulator_cations": 0.0, "bonds_along_the_face": 0.0, "share_with_under_four_bonds": 0.0}, "largest_force_left_ev_angstrom": 0.318, "quench_ps": 13.8, "structure_from_learned_potential": {"lattice_angstrom": [[10.88, 0.0, 0.0], [0.0, 10.88, 0.0], [0.0, 0.0, 32.975]], "sites_fractional": [["Si", 0.0233, 0.0219, 0.4027], ["Si", 0.2267, 0.2448, 0.4071], ["Si", 0.987, 0.4882, 0.4164], ["Si", 0.2602, 0.7904, 0.4199], ["Si", 0.4745, 0.9965, 0.4172], ["Si", 0.7996, 0.2575, 0.4081], ["Si", 0.5329, 0.5295, 0.4159], ["Si", 0.7222, 0.7544, 0.4205], ["Si", 0.1227, 0.3909, 0.3693], ["Si", 0.3775, 0.1326, 0.372], ["Si", 0.1353, 0.8754, 0.3687], ["Si", 0.3743, 0.6343, 0.3788], ["Si", 0.6376, 0.3789, 0.3752], ["Si", 0.8826, 0.1239, 0.3623], ["Si", 0.6155, 0.8825, 0.3748], ["Si", 0.8717, 0.6371, 0.3789], ["Si", 0.0073, 0.2585, 0.3269], ["Si", 0.256, 0.006, 0.329], ["Si", 0.9992, 0.7487, 0.3321], ["Si", 0.2575, 0.5102, 0.3316], ["Si", 0.507, 0.2562, 0.332], ["Si", 0.7436, 0.9959, 0.3297], ["Si", 0.4973, 0.7519, 0.3324], ["Si", 0.7572, 0.5068, 0.3324], ["Si", 0.125, 0.125, 0.2887], ["Si", 0.375, 0.375, 0.2887], ["Si", 0.125, 0.625, 0.2887], ["Si", 0.375, 0.875, 0.2887], ["Si", 0.625, 0.125, 0.2887], ["Si", 0.875, 0.375, 0.2887], ["Si", 0.625, 0.625, 0.2887], ["Si", 0.875, 0.875, 0.2887], ["Si", 0.0, 0.0, 0.2475], ["Si", 0.25, 0.25, 0.2475], ["Si", 0.0, 0.5, 0.2475], ["Si", 0.25, 0.75, 0.2475], ["Si", 0.5, 0.0, 0.2475], ["Si", 0.75, 0.25, 0.2475], ["Si", 0.5, 0.5, 0.2475], ["Si", 0.75, 0.75, 0.2475], ["Si", 0.125, 0.375, 0.2062], ["Si", 0.375, 0.125, 0.2062], ["Si", 0.125, 0.875, 0.2062], ["Si", 0.375, 0.625, 0.2062], ["Si", 0.625, 0.375, 0.2062], ["Si", 0.875, 0.125, 0.2062], ["Si", 0.625, 0.875, 0.2062], ["Si", 0.875, 0.625, 0.2062], ["Si", 0.0, 0.25, 0.165], ["Si", 0.25, 0.0, 0.165], ["Si", 0.0, 0.75, 0.165], ["Si", 0.25, 0.5, 0.165], ["Si", 0.5, 0.25, 0.165], ["Si", 0.75, 0.0, 0.165], ["Si", 0.5, 0.75, 0.165], ["Si", 0.75, 0.5, 0.165], ["Si", 0.125, 0.125, 0.1237], ["Si", 0.375, 0.375, 0.1237], ["Si", 0.125, 0.625, 0.1237], ["Si", 0.375, 0.875, 0.1237], ["Si", 0.625, 0.125, 0.1237], ["Si", 0.875, 0.375, 0.1237], ["Si", 0.625, 0.625, 0.1237], ["Si", 0.875, 0.875, 0.1237], ["Si", 0.0015, 0.9987, 0.0832], ["Si", 0.2536, 0.2469, 0.0809], ["Si", 0.0009, 0.4984, 0.0838], ["Si", 0.2584, 0.7424, 0.0824], ["Si", 0.5029, 0.9972, 0.0814], ["Si", 0.744, 0.2548, 0.0829], ["Si", 0.5008, 0.4995, 0.0792], ["Si", 0.7486, 0.7496, 0.0804], ["Si", 0.1232, 0.3743, 0.0421], ["Si", 0.3844, 0.125, 0.0386], ["Si", 0.1334, 0.8723, 0.0448], ["Si", 0.3779, 0.6211, 0.0351], ["Si", 0.625, 0.3756, 0.0364], ["Si", 0.8688, 0.1236, 0.0454], ["Si", 0.6235, 0.8721, 0.0368], ["Si", 0.8765, 0.618, 0.0416], ["Si", 0.9772, 0.2609, 0.0052], ["Si", 0.2752, 0.9733, 0.0029], ["Si", 0.0226, 0.7321, 0.0063], ["Si", 0.2229, 0.5111, 0.9976], ["Si", 0.5235, 0.2294, 0.9928], ["Si", 0.7349, 0.0229, 0.0001], ["Si", 0.4839, 0.7669, 0.9912], ["Si", 0.7781, 0.4775, 0.9964], ["Sc", 0.0113, 0.4915, 0.6579], ["O", 0.5963, 0.3264, 0.6616], ["Sc", 0.8799, 0.8715, 0.9181], ["O", 0.4863, 0.0863, 0.7323], ["O", 0.7764, 0.3654, 0.5996], ["O", 0.2701, 0.0365, 0.6884], ["Sc", 0.1098, 0.6275, 0.5084], ["Sc", 0.791, 0.3034, 0.6588], ["O", 0.7899, 0.535, 0.7876], ["O", 0.6395, 0.1325, 0.9848], ["O", 0.875, 0.3607, 0.9849], ["O", 0.5214, 0.0668, 0.4577], ["O", 0.5272, 0.3348, 0.8294], ["O", 0.1571, 0.5615, 0.8784], ["O", 0.6766, 0.2854, 0.7578], ["La", 0.6258, 0.9166, 0.738], ["O", 0.7304, 0.8518, 0.8845], ["O", 0.1769, 0.7723, 0.4605], ["Sc", 0.8392, 0.4633, 0.5525], ["O", 0.2441, 0.4491, 0.954], ["O", 0.9831, 0.7778, 0.7854], ["La", 0.032, 0.2156, 0.4816], ["O", 0.2672, 0.3393, 0.6681], ["O", 0.1074, 0.7947, 0.5378], ["O", 0.6981, 0.1529, 0.8661], ["O", 0.206, 0.1881, 0.7541], ["O", 0.8037, 0.4629, 0.6888], ["La", 0.4042, 0.0601, 0.5224], ["Sc", 0.6609, 0.6587, 0.8004], ["Sc", 0.6867, 0.9814, 0.8444], ["O", 0.9683, 0.1814, 0.8036], ["La", 0.8986, 0.1571, 0.5804], ["O", 0.7434, 0.538, 0.9535], ["O", 0.9106, 0.1165, 0.7038], ["Sc", 0.4086, 0.9108, 0.8217], ["Sc", 0.7871, 0.0084, 0.4844], ["O", 0.2396, 0.2964, 0.454], ["O", 0.1182, 0.1383, 0.415], ["Sc", 0.0879, 0.9235, 0.4975], ["O", 0.2727, 0.5463, 0.5161], ["O", 0.3742, 0.5742, 0.7005], ["O", 0.936, 0.0287, 0.5208], ["La", 0.435, 0.1804, 0.6722], ["Sc", 0.5129, 0.2263, 0.7772], ["O", 0.7565, 0.1251, 0.6286], ["O", 0.9563, 0.0204, 0.8946], ["O", 0.8247, 0.3947, 0.8797], ["O", 0.3725, 0.7669, 0.8621], ["O", 0.2958, 0.3338, 0.8607], ["O", 0.6287, 0.6373, 0.4324], ["O", 0.5092, 0.5748, 0.7836], ["La", 0.0994, 0.1629, 0.6749], ["O", 0.1564, 0.821, 0.9007], ["O", 0.0058, 0.0319, 0.6286], ["O", 0.189, 0.0697, 0.506], ["O", 0.6603, 0.4636, 0.5332], ["Sc", 0.3107, 0.024, 0.7465], ["O", 0.6661, 0.6968, 0.7345], ["La", 0.1415, 0.7448, 0.828], ["O", 0.8011, 0.9862, 0.9584], ["Sc", 0.5599, 0.7775, 0.8863], ["Sc", 0.3447, 0.4041, 0.4896], ["O", 0.0606, 0.501, 0.7155], ["O", 0.5872, 0.8366, 0.8161], ["O", 0.6017, 0.7291, 0.5985], ["O", 0.6863, 0.1023, 0.5278], ["O", 0.263, 0.5978, 0.7873], ["La", 0.1683, 0.1611, 0.8254], ["O", 0.122, 0.6261, 0.9858], ["Sc", 0.1762, 0.3932, 0.9004], ["O", 0.7543, 0.8377, 0.4598], ["O", 0.4212, 0.0942, 0.8113], ["O", 0.2216, 0.0129, 0.9594], ["O", 0.9771, 0.7894, 0.9639], ["O", 0.0671, 0.2505, 0.8897], ["O", 0.2607, 0.0588, 0.8839], ["O", 0.9, 0.3129, 0.5243], ["O", 0.4062, 0.8542, 0.7582], ["O", 0.4763, 0.2639, 0.9484], ["O", 0.8564, 0.8632, 0.7102], ["La", 0.7181, 0.7129, 0.6553], ["O", 0.4745, 0.1315, 0.599], ["La", 0.6164, 0.9588, 0.596], ["Sc", 0.0831, 0.6718, 0.9217], ["O", 0.7856, 0.1738, 0.4501], ["La", 0.5596, 0.3379, 0.5905], ["La", 0.4697, 0.1891, 0.8805], ["O", 0.4885, 0.4531, 0.456], ["La", 0.8414, 0.2108, 0.9158], ["O", 0.8987, 0.3621, 0.426], ["La", 0.6113, 0.458, 0.7233], ["La", 0.4117, 0.5128, 0.8427], ["Sc", 0.3885, 0.6729, 0.7507], ["La", 0.801, 0.312, 0.812], ["O", 0.9735, 0.5888, 0.5517], ["O", 0.9201, 0.6505, 0.6517], ["O", 0.4697, 0.8784, 0.5456], ["O", 0.8261, 0.8581, 0.614], ["Sc", 0.7806, 0.5613, 0.8951], ["O", 0.3728, 0.8704, 0.9821], ["O", 0.5216, 0.7378, 0.9449], ["Sc", 0.8452, 0.988, 0.6626], ["O", 0.6225, 0.6118, 0.8624], ["O", 0.9224, 0.6821, 0.8936], ["O", 0.0426, 0.5247, 0.4599], ["Sc", 0.3113, 0.5099, 0.6456], ["La", 0.6418, 0.2931, 0.4902], ["La", 0.0196, 0.7646, 0.6027], ["O", 0.4346, 0.3358, 0.7378], ["O", 0.978, 0.312, 0.6405], ["La", 0.2361, 0.4062, 0.7392], ["O", 0.2121, 0.9451, 0.8001], ["O", 0.9735, 0.9882, 0.4479], ["Sc", 0.3164, 0.9049, 0.9112], ["O", 0.6404, 0.9203, 0.6671], ["O", 0.7548, 0.0067, 0.7891], ["O", 0.369, 0.8929, 0.431], ["O", 0.4344, 0.5096, 0.6003], ["O", 0.4961, 0.9615, 0.8812], ["La", 0.4874, 0.6621, 0.5513], ["Sc", 0.1057, 0.0906, 0.92], ["La", 0.9464, 0.9956, 0.7638], ["O", 0.0211, 0.1858, 0.9657], ["O", 0.4475, 0.2854, 0.521], ["O", 0.1543, 0.5821, 0.6303], ["La", 0.9059, 0.6483, 0.7367]]}, "structure_after_r2scan": {"lattice_angstrom": [[10.88, 0.0, 0.0], [0.0, 10.88, 0.0], [0.0, 0.0, 32.975]], "sites_fractional": [["Si", 0.0206, 0.018, 0.4013], ["Si", 0.2229, 0.2406, 0.4057], ["Si", 0.9854, 0.4826, 0.415], ["Si", 0.2561, 0.7857, 0.4185], ["Si", 0.4674, 0.9922, 0.4175], ["Si", 0.7985, 0.2539, 0.4079], ["Si", 0.5275, 0.5256, 0.4142], ["Si", 0.7184, 0.7465, 0.419], ["Si", 0.1215, 0.3884, 0.3683], ["Si", 0.3754, 0.1295, 0.3717], ["Si", 0.1327, 0.8718, 0.3679], ["Si", 0.3721, 0.6323, 0.3778], ["Si", 0.6351, 0.3751, 0.375], ["Si", 0.8799, 0.1215, 0.3617], ["Si", 0.6131, 0.8809, 0.3753], ["Si", 0.87, 0.6331, 0.3786], ["Si", 0.0056, 0.2563, 0.3266], ["Si", 0.2538, 0.0038, 0.3287], ["Si", 0.9969, 0.7458, 0.3315], ["Si", 0.2562, 0.5086, 0.3308], ["Si", 0.5051, 0.2533, 0.3317], ["Si", 0.7409, 0.9935, 0.3295], ["Si", 0.4963, 0.7517, 0.3319], ["Si", 0.7558, 0.5041, 0.3322], ["Si", 0.125, 0.125, 0.2887], ["Si", 0.375, 0.375, 0.2887], ["Si", 0.125, 0.625, 0.2887], ["Si", 0.375, 0.875, 0.2887], ["Si", 0.625, 0.125, 0.2887], ["Si", 0.875, 0.375, 0.2887], ["Si", 0.625, 0.625, 0.2887], ["Si", 0.875, 0.875, 0.2887], ["Si", 0.0, 0.0, 0.2475], ["Si", 0.25, 0.25, 0.2475], ["Si", 0.0, 0.5, 0.2475], ["Si", 0.25, 0.75, 0.2475], ["Si", 0.5, 0.0, 0.2475], ["Si", 0.75, 0.25, 0.2475], ["Si", 0.5, 0.5, 0.2475], ["Si", 0.75, 0.75, 0.2475], ["Si", 0.125, 0.375, 0.2062], ["Si", 0.375, 0.125, 0.2062], ["Si", 0.125, 0.875, 0.2062], ["Si", 0.375, 0.625, 0.2062], ["Si", 0.625, 0.375, 0.2062], ["Si", 0.875, 0.125, 0.2062], ["Si", 0.625, 0.875, 0.2062], ["Si", 0.875, 0.625, 0.2062], ["Si", 0.0, 0.25, 0.165], ["Si", 0.25, 0.0, 0.165], ["Si", 0.0, 0.75, 0.165], ["Si", 0.25, 0.5, 0.165], ["Si", 0.5, 0.25, 0.165], ["Si", 0.75, 0.0, 0.165], ["Si", 0.5, 0.75, 0.165], ["Si", 0.75, 0.5, 0.165], ["Si", 0.125, 0.125, 0.1237], ["Si", 0.375, 0.375, 0.1237], ["Si", 0.125, 0.625, 0.1237], ["Si", 0.375, 0.875, 0.1237], ["Si", 0.625, 0.125, 0.1237], ["Si", 0.875, 0.375, 0.1237], ["Si", 0.625, 0.625, 0.1237], ["Si", 0.875, 0.875, 0.1237], ["Si", 0.0011, 0.9989, 0.0836], ["Si", 0.2528, 0.2472, 0.0809], ["Si", 1.0, 0.499, 0.0839], ["Si", 0.2566, 0.7426, 0.0822], ["Si", 0.5013, 0.9977, 0.0813], ["Si", 0.7441, 0.2532, 0.0831], ["Si", 0.4991, 0.4996, 0.0797], ["Si", 0.7481, 0.7494, 0.0809], ["Si", 0.1207, 0.3732, 0.0422], ["Si", 0.3793, 0.1224, 0.0381], ["Si", 0.1283, 0.8707, 0.0446], ["Si", 0.374, 0.6185, 0.035], ["Si", 0.6211, 0.3728, 0.0377], ["Si", 0.8674, 0.1204, 0.0456], ["Si", 0.6207, 0.8695, 0.0374], ["Si", 0.8726, 0.6168, 0.0418], ["Si", 0.9739, 0.2596, 0.0061], ["Si", 0.2716, 0.9675, 0.0029], ["Si", 0.0162, 0.732, 0.0059], ["Si", 0.2156, 0.5114, 0.9974], ["Si", 0.5208, 0.2271, 0.994], ["Si", 0.7308, 0.0203, 0.0012], ["Si", 0.4815, 0.7631, 0.9924], ["Si", 0.7733, 0.4727, 0.9982], ["Sc", 0.9968, 0.4856, 0.6565], ["O", 0.5821, 0.3259, 0.6576], ["Sc", 0.8627, 0.8663, 0.9169], ["O", 0.4684, 0.0765, 0.7313], ["O", 0.7609, 0.3743, 0.5968], ["O", 0.2517, 0.0377, 0.6892], ["Sc", 0.0993, 0.6232, 0.5068], ["Sc", 0.7739, 0.3051, 0.6527], ["O", 0.775, 0.5251, 0.7836], ["O", 0.639, 0.1333, 0.9867], ["O", 0.8719, 0.3589, 0.9861], ["O", 0.509, 0.0649, 0.4584], ["O", 0.5059, 0.3208, 0.8287], ["O", 0.1343, 0.5535, 0.8773], ["O", 0.6602, 0.2694, 0.7587], ["La", 0.6075, 0.9061, 0.7374], ["O", 0.7131, 0.8575, 0.8826], ["O", 0.1702, 0.7652, 0.4586], ["Sc", 0.8405, 0.4436, 0.5478], ["O", 0.2322, 0.4503, 0.9533], ["O", 0.9822, 0.7669, 0.7822], ["La", 0.0302, 0.2061, 0.4803], ["O", 0.2509, 0.3318, 0.6662], ["O", 0.1107, 0.7863, 0.5374], ["O", 0.6864, 0.1477, 0.8672], ["O", 0.2332, 0.1878, 0.7636], ["O", 0.7917, 0.4616, 0.6863], ["La", 0.3811, 0.0671, 0.5262], ["Sc", 0.6464, 0.6446, 0.8014], ["Sc", 0.6533, 0.9824, 0.841], ["O", 0.9533, 0.1727, 0.8016], ["La", 0.8792, 0.1296, 0.5765], ["O", 0.7329, 0.5301, 0.9555], ["O", 0.9206, 0.0848, 0.703], ["Sc", 0.3966, 0.8938, 0.8208], ["Sc", 0.7846, 0.9968, 0.4829], ["O", 0.2335, 0.2904, 0.453], ["O", 0.1175, 0.1322, 0.413], ["Sc", 0.0823, 0.9126, 0.4963], ["O", 0.2644, 0.5491, 0.5161], ["O", 0.3587, 0.5635, 0.6995], ["O", 0.9289, 0.0019, 0.5203], ["La", 0.4238, 0.1824, 0.6723], ["Sc", 0.4945, 0.2153, 0.7763], ["O", 0.7469, 0.1199, 0.6307], ["O", 0.9478, 0.0148, 0.8961], ["O", 0.811, 0.3855, 0.8805], ["O", 0.3628, 0.7504, 0.8614], ["O", 0.281, 0.3265, 0.8633], ["O", 0.6233, 0.6317, 0.4312], ["O", 0.5015, 0.5521, 0.7848], ["La", 0.0853, 0.1507, 0.6666], ["O", 0.1444, 0.8109, 0.8978], ["O", 0.9919, 0.0098, 0.6237], ["O", 0.1762, 0.064, 0.5061], ["O", 0.6739, 0.4175, 0.523], ["Sc", 0.2975, 0.0141, 0.7456], ["O", 0.6193, 0.6854, 0.7319], ["La", 0.1367, 0.7296, 0.8264], ["O", 0.7908, 0.9822, 0.9586], ["Sc", 0.5501, 0.7699, 0.8871], ["Sc", 0.3304, 0.4072, 0.4877], ["O", 0.0507, 0.4946, 0.7137], ["O", 0.5724, 0.8172, 0.8158], ["O", 0.5759, 0.7274, 0.5979], ["O", 0.6873, 0.0856, 0.5275], ["O", 0.2617, 0.5879, 0.7861], ["La", 0.1468, 0.1537, 0.8271], ["O", 0.1162, 0.6272, 0.9859], ["Sc", 0.1581, 0.3879, 0.901], ["O", 0.7521, 0.8269, 0.4588], ["O", 0.4692, 0.0632, 0.8151], ["O", 0.2142, 0.0026, 0.9593], ["O", 0.9677, 0.7875, 0.9636], ["O", 0.0501, 0.2445, 0.8904], ["O", 0.2489, 0.0569, 0.8845], ["O", 0.938, 0.2956, 0.5321], ["O", 0.3898, 0.8432, 0.7573], ["O", 0.4747, 0.2597, 0.9492], ["O", 0.828, 0.846, 0.7102], ["La", 0.6994, 0.7022, 0.6536], ["O", 0.46, 0.134, 0.5952], ["La", 0.5994, 0.9521, 0.5961], ["Sc", 0.067, 0.6679, 0.9211], ["O", 0.7845, 0.1686, 0.4497], ["La", 0.5462, 0.3392, 0.5852], ["La", 0.4557, 0.1816, 0.8814], ["O", 0.4744, 0.4502, 0.4536], ["La", 0.8284, 0.2, 0.9166], ["O", 0.8971, 0.358, 0.4256], ["La", 0.6051, 0.4466, 0.7229], ["La", 0.3975, 0.5044, 0.8431], ["Sc", 0.3965, 0.6612, 0.7486], ["La", 0.7834, 0.3001, 0.8128], ["O", 0.9566, 0.5885, 0.5473], ["O", 0.9081, 0.6485, 0.6519], ["O", 0.4337, 0.8828, 0.55], ["O", 0.8045, 0.8514, 0.6118], ["Sc", 0.7664, 0.5502, 0.8968], ["O", 0.3704, 0.8656, 0.9829], ["O", 0.5229, 0.7296, 0.9468], ["Sc", 0.831, 0.9741, 0.6619], ["O", 0.6128, 0.6015, 0.863], ["O", 0.902, 0.6773, 0.8953], ["O", 0.0425, 0.5165, 0.4586], ["Sc", 0.2937, 0.5019, 0.6445], ["La", 0.6124, 0.271, 0.4815], ["La", 0.9989, 0.755, 0.599], ["O", 0.4288, 0.3261, 0.7324], ["O", 0.9611, 0.3067, 0.6393], ["La", 0.2309, 0.4019, 0.7383], ["O", 0.2104, 0.9429, 0.8022], ["O", 0.9712, 0.9851, 0.4467], ["Sc", 0.3034, 0.8989, 0.9104], ["O", 0.6238, 0.9143, 0.6658], ["O", 0.7383, 0.9944, 0.788], ["O", 0.3637, 0.8875, 0.4313], ["O", 0.414, 0.5039, 0.5985], ["O", 0.4734, 0.946, 0.8852], ["La", 0.4342, 0.6753, 0.5541], ["Sc", 0.0958, 0.0857, 0.9215], ["La", 0.9296, 0.9796, 0.7637], ["O", 0.0195, 0.1844, 0.967], ["O", 0.4271, 0.2876, 0.5197], ["O", 0.1381, 0.5754, 0.6275], ["La", 0.8965, 0.6368, 0.7345]]}, "definitions": "The barrier for holes is the channel's valence edge less the insulator's, and that for electrons is the insulator's conduction edge less the channel's. By our own rule, the glass's valence edge passes over one filled level for every 20 anions, which in oxides usually puts it 0.2 to 0.7 eV under the highest, and with nitrogen can put it further. Its conduction edge passes over up to as many empty levels that are spread over fewer than ten atoms.", "run_times": ["r²SCAN and HSE06 on the channel's crystal in our DFT code (8 atoms): 26 s on 16 vCPUs (Intel Xeon).", "melt, quench and vibrations of the glass with PET-MAD, 6 runs (100 atoms): 2,043 to 2,118 s each on 4 vCPUs (AMD EPYC).", "r²SCAN relaxation of the glass in our DFT code, 6 runs (100 atoms): 109 to 695 s each on 16 vCPUs (AMD EPYC, Intel Xeon).", "levels of the glass in our DFT code, once with HSE06 and twice with dielectric-dependent PBE0, 6 runs (100 atoms): 292 to 590 s each on 16 vCPUs (AMD EPYC, Intel Xeon).", "melt and quench of the insulator on the channel with PET-MAD, 10 runs (214 atoms): 455 to 1,209 s each on 16 vCPUs (AMD EPYC, Intel Xeon).", "r²SCAN relaxation of the stack in our DFT code, 10 runs (214 atoms): 122 to 352 s each on 16 vCPUs (AMD EPYC, Intel Xeon)."]}